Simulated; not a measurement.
{"film": "amorphous Si₃N₄", "guest": "Nb", "charge": "0", "method": "Plane-wave PAW DFT in our DFT code, at Γ, in fixed periodic cells with one added atom of the guest. Many starts were proposed by a learned potential, and r²SCAN found every structure here, with a cutoff of 330 eV, coarse grids and a held total spin. Energies are single points at those structures, with a free spin and the program's search for lower electronic states, in r²SCAN, r²SCAN+rVV10 and PBEsol at 570 eV, and in HSE06 and DD-PBE0 at 510 eV. (The cutoffs are smooth, and the program's warnings quote their upper ends, 10% higher.) Another method may prefer another site, spin or path than r²SCAN's. DD-PBE0 is PBE0 with 1/ε∞ of exact exchange, here 0.24. A full shell with a wide gap was tested for a magnetic state only in r²SCAN. There is no spin–orbit coupling, and no thermal or zero-point term. A cell's highest filled and lowest empty Kohn–Sham levels are given where they lie at the guest, shifted for its images, which can put them outside the gap.", "cells": "The film is modelled by 6 periodic cells, with no surface, which were chosen from 32 for a low energy, a wide gap and few dangling bonds. First learned NEP potentials quenched them from the melt at a median rate of about 20 K/ps and a chosen density, with springs against gas molecules, and the learned PET-MAD-S 1.6 annealed those. r²SCAN, in an earlier build of our DFT code, then aged each by keeping whichever of over 100 local disturbances lowered it, and r²SCAN+rVV10 relaxed it to zero stress. This record uses 4 of them.", "check_against_measurements": "This film and charge haven't been checked. In the method's main check, which it missed, singly charged ions' barriers in SiO₂ and As₂Se₃ were about a quarter too low. Six looser comparisons were from 56% too low to 31% too high, and four disputed or doubtful measurements were missed by factors of 2 to 9.", "known_errors": "Cells' barriers scatter by a median 21% of their mean. A missed chain leaves a barrier too high, and a missed site too low. Searched twice as hard from another seed, 11 barriers under 2.8 eV moved by a mean of 7% (37% at worst). Higher ones are usually too high: 11 moved by a mean of 12% (39% at worst), mostly downwards. The RPA, at r²SCAN's structures, differed from 113 full shells' barriers by a mean of 4%, and VASP's r²SCAN from 14 barriers by 1%. In cells four times as large, 9 barriers at charge +1 moved by a mean of 1.4%, and 3 other saddles weren't found again. Real films have rarer and deeper traps, and other defects, than a few small cells do.", "film_alone": {"atoms_in_a_cell": {"N": 64, "Si": 48}, "density_g_per_cm3": 3.08, "r²SCAN_permittivity_at_Γ_as_a_median_of_three_cells": {"static": 8.44, "optical": 4.11}, "gap_at_Γ_eV": {"r²SCAN": 3.44, "r²SCAN+rVV10": 3.4, "PBEsol": 2.91, "HSE06": 4.31, "DD-PBE0": 4.98}, "flaws_summed_over_these_cells": {"N with 4 bonds": 14, "N with 2 bonds": 8, "Si with 5 bonds": 6}}, "definitions": "A cell's barrier is the highest top on the lowest chain of hops found that takes the guest from its lowest site to a site at least 10 Å away, and counts from the lowest site. The search, in r²SCAN, pulled the guest from the low sites in many directions, ran elastic bands between some of them, converged the saddles that mattered, and relaxed to both sides of each. The other methods were run only at the first site and r²SCAN's one or two highest tops, so they can miss their own highest. It's that atom's own barrier, with no field and no other defect. The charge is the whole cell's, and the barrier has no correction for its images. The film's strain energy is that of its atoms as they stand, with the guest taken away, over the untouched film. Its lasting change compares the last site with the first, each emptied and relaxed. Two of the film's atoms count as bonded up to 0.33 Å over their covalent radii's sum, unless both are Si, Ge, B or P and they share two or more N, O or C neighbours. A bond is listed as broken or made only if their distance also changes by over 0.5 Å, and a metal's contacts with metals, Si or Ge aren't listed.", "this_charge's_mean_energy_over_the_stablest_at_mid-gap_eV": {"r²SCAN": 0.04, "HSE06": 0.2}, "mean_barrier_eV": {"r²SCAN": 4.9, "r²SCAN+rVV10": 4.93, "PBEsol": 4.48, "HSE06": 4.87, "DD-PBE0": 4.88}, "methods_spread_percent_of_r²SCAN's": 9, "methods_agree_on_the_cells'_order": true, "rates": {"about": "log₁₀ of the rate a second of such a move, from each method's mean barrier, with an assumed prefactor of 10¹³ a second, no field, and the film and the charge unchanged. An error of 0.2 eV is 1.5 powers of ten at 400 °C.", "100 °C": {"r²SCAN": -53.2, "r²SCAN+rVV10": -53.6, "PBEsol": -47.5, "HSE06": -52.8, "DD-PBE0": -52.9, "r²SCAN's_slowest_and_fastest_cells": [-69.1, -38.0]}, "400 °C": {"r²SCAN": -23.7, "r²SCAN+rVV10": -23.9, "PBEsol": -20.5, "HSE06": -23.5, "DD-PBE0": -23.5, "r²SCAN's_slowest_and_fastest_cells": [-32.5, -15.3]}}, "by_cell": {"cell 1": {"search": "6 paths that a learned potential proposed, 902 pulls (350 of them drawing together atoms of the film that had lost a bond) and 23 bands met 340 sites and 83 converged saddles, in 32,493 force calls, of which the last 3,901 gained little or nothing.", "barrier_eV": {"r²SCAN": 4.37, "r²SCAN+rVV10": 4.44, "PBEsol": 4.05, "HSE06": 4.17, "DD-PBE0": 4.18}, "r²SCAN": {"lowest_site": {"film's_bonds_changed": {"broken": {"Si–N": 6}, "made": {"Si–N": 5}}, "neighbours_Å": "N 2.19, N 2.33, N 2.38, N 2.53, Si 2.62, N 2.77", "guest's_Bader_charge_e": 1.39, "cell's_moment_μB": 3.0, "guest's_Hirshfeld_moment_μB": 2.08, "highest_filled_level": {"over_the_film's_valence_edge_eV": 1.55, "share_on_the_guest": 0.6}, "lowest_empty_level": {"over_the_film's_valence_edge_eV": 3.07, "share_on_the_guest": 0.42}, "film's_strain_energy_eV": 3.63, "atoms_within_3.6_Å_of_the_guest_xyz": "N 1.28 1.77 -0.03; N 0.97 0.08 -2.12; N -1.66 0.10 -1.70; N -1.62 -1.94 0.07; Si -1.80 1.32 1.38; N 2.09 -1.07 1.46; Si 1.86 1.49 -1.59; N -1.83 2.31 -0.15; Si -0.49 -0.29 -2.90; Si -2.75 1.13 -0.95; Si 2.18 -2.25 0.04; Si -0.51 -2.93 1.09; N -3.30 0.28 0.56; Si -2.13 -2.03 -1.68; N -0.25 -2.16 2.62; N -0.71 -1.99 -2.69; Si 1.18 3.06 1.11; N 2.12 -2.20 -1.75; Si 1.25 -1.43 3.03; Si -3.08 -1.55 0.95; N 0.93 -3.45 0.33"}, "highest_top": {"distance_from_the_lowest_site_Å": 9.7, "film's_bonds_changed_since_then": {"broken": {"Si–N": 6}, "made": {"Si–N": 6}}, "neighbours_Å": "N 2.00, N 2.24, N 2.28, N 2.40, N 2.66, N 2.72, N 2.89", "guest's_Bader_charge_e": 1.39, "cell's_moment_μB": 1.0, "guest's_Hirshfeld_moment_μB": 0.7, "highest_filled_level": {"over_the_film's_valence_edge_eV": 2.45, "share_on_the_guest": 0.6}, "film's_strain_energy_eV": 5.59, "atoms_within_3.6_Å_of_the_guest_xyz": "N 0.65 0.02 -1.89; N 1.36 -0.09 1.77; N -2.07 -0.72 -0.63; N 1.27 -2.02 -0.27; N -0.29 1.83 1.91; N -1.31 1.86 -1.49; Si -0.04 0.27 2.73; Si 2.13 -1.43 1.10; Si 1.30 -1.56 -1.97; N -1.61 -0.57 2.33; Si -2.64 1.00 -0.83; Si -0.10 1.26 -2.70; Si -2.61 -1.26 0.96; Si -1.78 -1.89 -2.09; Si 1.10 2.86 1.44; N -2.91 1.59 0.80; N 2.57 2.15 0.87; N -0.22 -2.41 -2.54; Si 3.01 0.75 1.80"}, "hops": [{"top_eV": 3.41, "top_is": "the highest point of a pull or a band, as no saddle converged", "neighbours_at_the_top_Å": "N 2.22, N 2.38, N 2.40, N 2.49, N 2.76, N 2.77, Si 2.85", "next_site_eV": 2.15, "neighbours_there_Å": "N 2.22, N 2.28, N 2.33, N 2.54, Si 2.65, N 2.73, Si 2.77", "guest_moves_Å": 0.3, "film's_largest_move_Å": 1.2, "lesser_sites_passed": 2}, {"top_eV": 3.71, "neighbours_at_the_top_Å": "N 2.33, N 2.34, N 2.46, Si 2.48, N 2.48, N 2.60", "next_site_eV": 1.65, "neighbours_there_Å": "N 2.04, N 2.27, N 2.37, N 2.43, Si 2.57, Si 2.58, N 2.80", "guest_moves_Å": 1.6, "film's_largest_move_Å": 1.5, "lesser_sites_passed": 4}, {"top_eV": 4.05, "neighbours_at_the_top_Å": "N 2.24, N 2.30, N 2.30, Si 2.35, N 2.43, Si 2.52, Si 2.66, N 2.69, N 2.76", "next_site_eV": 2.4, "neighbours_there_Å": "N 2.12, N 2.17, N 2.21, Si 2.32, N 2.45, N 2.66, N 2.85", "guest_moves_Å": 4.9, "film's_largest_move_Å": 1.4, "lesser_sites_passed": 10}, {"top_eV": 3.64, "neighbours_at_the_top_Å": "N 2.04, N 2.10, N 2.17, N 2.41, Si 2.43, N 2.47, N 2.51, N 2.57", "next_site_eV": 2.53, "neighbours_there_Å": "N 1.94, N 2.02, N 2.10, N 2.46, Si 2.56, N 2.66", "guest_moves_Å": 2.3, "film's_largest_move_Å": 2.0, "lesser_sites_passed": 5}, {"top_eV": 4.02, "neighbours_at_the_top_Å": "N 1.96, N 2.04, N 2.13, N 2.27, Si 2.35, N 2.51, N 2.62", "next_site_eV": 2.09, "neighbours_there_Å": "N 2.13, N 2.18, N 2.27, N 2.54, Si 2.55, Si 2.67, N 2.80", "guest_moves_Å": 2.1, "film's_largest_move_Å": 2.8, "lesser_sites_passed": 6}, {"top_eV": 4.37, "neighbours_at_the_top_Å": "N 2.00, N 2.24, N 2.28, N 2.40, N 2.66, N 2.72, N 2.89", "next_site_eV": 3.03, "neighbours_there_Å": "N 2.22, N 2.24, N 2.30, N 2.38, N 2.38, Si 2.52, N 2.62, N 2.65", "guest_moves_Å": 3.7, "film's_largest_move_Å": 1.0, "lesser_sites_passed": 9}], "film's_bonds_changed_at_the_end": {"broken": {"Si–N": 8}, "made": {"Si–N": 9}}, "lasting_change_in_the_film_eV": -1.57}}, "cell 2": {"search": "7 paths that a learned potential proposed, 1011 pulls (357 of them drawing together atoms of the film that had lost a bond) and 36 bands met 356 sites and 92 converged saddles, in 32,271 force calls, of which the last 3,466 gained little or nothing.", "barrier_eV": {"r²SCAN": 3.78, "r²SCAN+rVV10": 3.72, "PBEsol": 3.44, "HSE06": 4.08, "DD-PBE0": 4.06}, "r²SCAN": {"lowest_site": {"film's_bonds_changed": {"broken": {"Si–N": 2}}, "neighbours_Å": "N 2.11, N 2.19, N 2.27, N 2.29, Si 2.40, Si 2.64, N 2.76, N 2.82", "guest's_Bader_charge_e": 1.54, "cell's_moment_μB": 1.0, "guest's_Hirshfeld_moment_μB": 0.68, "highest_filled_level": {"over_the_film's_valence_edge_eV": 0.98, "share_on_the_guest": 0.56}, "lowest_empty_level": {"over_the_film's_valence_edge_eV": 2.58, "share_on_the_guest": 0.48}, "film's_strain_energy_eV": 5.57, "atoms_within_3.6_Å_of_the_guest_xyz": "N -1.49 1.49 0.09; N 1.36 1.40 -1.01; N 0.02 -2.06 -0.95; N 1.19 0.92 1.72; Si -1.73 -1.46 -0.79; Si -1.14 0.23 -2.37; N -0.26 -2.11 1.76; N 2.16 -1.68 0.67; Si 1.03 -1.34 -2.31; Si 0.78 -2.74 0.50; Si 2.56 -0.15 1.45; Si -2.58 1.04 1.27; Si -0.05 0.87 2.99; Si 2.87 0.68 -1.26; Si 1.19 3.00 -0.54; N -1.74 0.73 2.73; Si -1.68 2.71 -1.09; N 0.13 -0.39 -3.43; N -2.38 -1.04 -2.35; N 2.72 -0.88 -2.03; N -1.55 1.89 -2.62"}, "highest_top": {"distance_from_the_lowest_site_Å": 5.7, "film's_bonds_changed_since_then": {"broken": {"Si–N": 6}, "made": {"Si–N": 5, "Si–Si": 1}}, "neighbours_Å": "N 2.07, N 2.14, N 2.24, Si 2.34, Si 2.48, N 2.65, N 2.86, N 2.90", "guest's_Bader_charge_e": 1.53, "cell's_moment_μB": 1.0, "guest's_Hirshfeld_moment_μB": 0.47, "highest_filled_level": {"over_the_film's_valence_edge_eV": 1.22, "share_on_the_guest": 0.35}, "lowest_empty_level": {"over_the_film's_valence_edge_eV": 2.23, "share_on_the_guest": 0.32}, "film's_strain_energy_eV": 8.42, "atoms_within_3.6_Å_of_the_guest_xyz": "N 2.07 -0.09 0.11; N -1.38 1.35 -0.92; N 0.15 -2.09 -0.80; Si -0.07 -0.64 -2.25; Si 0.03 -2.30 0.94; N 0.95 0.06 2.48; Si 2.10 0.91 1.46; N -1.82 0.22 2.20; N 1.56 2.33 0.75; Si -2.22 0.25 -1.90; Si -0.45 0.88 3.06; Si 1.70 2.73 -1.01; Si -1.37 3.05 -1.01"}, "hops": [{"top_eV": 3.58, "top_is": "the highest point of a pull or a band, as no saddle converged", "neighbours_at_the_top_Å": "N 2.26, N 2.33, N 2.34, N 2.35, Si 2.37, Si 2.38, Si 2.63, N 2.63", "next_site_eV": 1.75, "neighbours_there_Å": "N 2.11, N 2.15, N 2.17, Si 2.37, N 2.54, N 2.62, Si 2.70, N 2.90", "guest_moves_Å": 6.1, "film's_largest_move_Å": 1.5, "lesser_sites_passed": 11}, {"top_eV": 3.78, "neighbours_at_the_top_Å": "N 2.07, N 2.14, N 2.24, Si 2.34, Si 2.48, N 2.65, N 2.86, N 2.90", "next_site_eV": 1.87, "neighbours_there_Å": "N 2.03, N 2.17, N 2.44, N 2.46, Si 2.58, N 2.67, Si 2.71", "guest_moves_Å": 0.4, "film's_largest_move_Å": 2.2, "lesser_sites_passed": 2}, {"top_eV": 3.17, "top_is": "the highest point of a pull or a band, as no saddle converged", "neighbours_at_the_top_Å": "N 2.01, N 2.04, N 2.14, N 2.21, Si 2.51", "next_site_eV": 1.05, "neighbours_there_Å": "N 2.03, N 2.06, N 2.11, N 2.31, N 2.38", "guest_moves_Å": 1.9, "film's_largest_move_Å": 1.8, "lesser_sites_passed": 1}, {"top_eV": 3.16, "neighbours_at_the_top_Å": "N 2.06, N 2.16, N 2.19, Si 2.33, N 2.47, N 2.48, Si 2.51", "next_site_eV": 1.39, "neighbours_there_Å": "N 2.11, N 2.15, N 2.18, N 2.20, Si 2.33, N 2.54", "guest_moves_Å": 1.2, "film's_largest_move_Å": 2.9, "lesser_sites_passed": 7}, {"top_eV": 3.04, "neighbours_at_the_top_Å": "N 2.04, N 2.22, N 2.23, N 2.25, N 2.41, Si 2.45, Si 2.56", "next_site_eV": 0.72, "neighbours_there_Å": "N 1.96, N 2.11, N 2.36, Si 2.47, N 2.60, N 2.68, N 2.75, Si 2.78, N 2.88", "guest_moves_Å": 1.6, "film's_largest_move_Å": 1.3, "lesser_sites_passed": 4}, {"top_eV": 2.99, "neighbours_at_the_top_Å": "N 2.03, N 2.21, N 2.40, Si 2.48, N 2.52, N 2.63, N 2.74, N 2.86", "next_site_eV": 2.01, "neighbours_there_Å": "N 2.07, N 2.22, N 2.37, N 2.37, N 2.38, Si 2.40, N 2.49", "guest_moves_Å": 2.8, "film's_largest_move_Å": 1.0, "lesser_sites_passed": 4}], "film's_bonds_changed_at_the_end": {"broken": {"Si–N": 3, "Si–Si": 1}, "made": {"Si–N": 2, "Si–Si": 1}}, "lasting_change_in_the_film_eV": 0.0}}, "cell 3": {"search": "8 paths that a learned potential proposed, 393 pulls (115 of them drawing together atoms of the film that had lost a bond) and 12 bands met 160 sites and 24 converged saddles, in 14,268 force calls, of which the last 7,371 gained little or nothing.", "barrier_eV": {"r²SCAN": 5.38, "r²SCAN+rVV10": 5.44, "PBEsol": 4.74, "HSE06": 5.32, "DD-PBE0": 5.34}, "r²SCAN": {"lowest_site": {"film's_bonds_changed": {"broken": {"Si–N": 1}, "made": {"Si–Si": 1}}, "neighbours_Å": "N 2.25, N 2.25, N 2.37, N 2.48, N 2.81", "guest's_Bader_charge_e": 1.42, "cell's_moment_μB": 3.0, "guest's_Hirshfeld_moment_μB": 2.27, "highest_filled_level": {"over_the_film's_valence_edge_eV": 1.56, "share_on_the_guest": 0.65}, "lowest_empty_level": {"over_the_film's_valence_edge_eV": 3.04, "share_on_the_guest": 0.45}, "film's_strain_energy_eV": 4.66, "atoms_within_3.6_Å_of_the_guest_xyz": "N -2.00 -1.01 -0.07; N -0.44 -0.34 -2.18; N 1.56 -1.25 1.26; N -0.59 -0.02 2.41; N -0.89 1.92 -1.84; Si 0.32 -1.51 2.35; Si -1.54 -2.59 -0.15; Si 0.53 1.18 -2.78; Si -1.85 0.62 -2.51; Si 0.06 -1.95 -2.52; N 1.97 1.62 -1.95; Si -3.28 0.08 -0.16; N -0.49 -2.95 1.44; Si 0.36 1.46 2.97; N -2.92 1.08 1.23; N 1.65 -2.11 -2.05; Si -2.40 0.18 2.60; N 3.29 1.35 0.22; N 0.94 3.44 0.29"}, "highest_top": {"distance_from_the_lowest_site_Å": 5.0, "film's_bonds_changed_since_then": {"broken": {"Si–N": 2, "Si–Si": 1}, "made": {"Si–N": 2, "Si–Si": 1}}, "neighbours_Å": "N 2.05, N 2.12, N 2.31, Si 2.35, N 2.36, N 2.53", "cell's_moment_μB": 1.0, "guest's_Hirshfeld_moment_μB": 0.68, "highest_filled_level": {"over_the_film's_valence_edge_eV": 1.85, "share_on_the_guest": 0.55}, "lowest_empty_level": {"over_the_film's_valence_edge_eV": 2.66, "share_on_the_guest": 0.57}, "film's_strain_energy_eV": 7.17, "atoms_within_3.6_Å_of_the_guest_xyz": "N -0.66 -1.88 -0.45; N 0.72 1.37 -1.45; N 0.08 1.87 1.37; Si 0.58 0.39 2.25; N -0.89 -0.69 2.08; Si -1.83 -1.55 0.72; N 2.11 -0.10 1.40; Si -0.50 -1.37 -2.10; Si 0.32 2.58 -0.27; N -2.87 -0.36 0.13; N -1.27 2.62 -0.88; Si -0.82 1.81 -2.39; Si 2.43 1.29 -1.61; N -0.86 0.21 -3.13; N 1.08 -1.91 -2.44; N 2.73 2.24 -0.12; N 3.32 -0.05 -1.37"}, "hops": [{"top_eV": 2.98, "top_is": "the highest point of a pull or a band, as no saddle converged", "neighbours_at_the_top_Å": "N 2.05, N 2.16, N 2.21, Si 2.44, N 2.62, Si 3.19", "next_site_eV": 1.54, "neighbours_there_Å": "N 2.07, N 2.26, N 2.29, N 2.34, N 2.43, Si 2.57", "guest_moves_Å": 2.1, "film's_largest_move_Å": 1.3, "lesser_sites_passed": 3}, {"top_eV": 5.38, "neighbours_at_the_top_Å": "N 2.05, N 2.12, N 2.31, Si 2.35, N 2.36, N 2.53", "next_site_eV": 1.21, "neighbours_there_Å": "N 2.10, N 2.20, N 2.21, N 2.25, N 2.31, N 2.71", "guest_moves_Å": 4.8, "film's_largest_move_Å": 0.4, "lesser_sites_passed": 1}, {"top_eV": 4.21, "neighbours_at_the_top_Å": "N 1.92, N 2.13, N 2.25, N 2.28, N 2.30, Si 2.63, N 2.72, Si 2.93", "next_site_eV": 3.02, "neighbours_there_Å": "N 1.91, N 2.12, N 2.23, N 2.33, N 2.36, Si 2.84", "guest_moves_Å": 0.6, "film's_largest_move_Å": 1.2, "lesser_sites_passed": 1}, {"top_eV": 4.32, "neighbours_at_the_top_Å": "N 1.95, N 2.11, Si 2.35, N 2.51, Si 2.82", "next_site_eV": 3.53, "neighbours_there_Å": "N 2.09, N 2.16, N 2.21, Si 2.35, N 2.41, Si 2.41, Si 2.60", "guest_moves_Å": 1.9, "film's_largest_move_Å": 0.5, "lesser_sites_passed": 1}, {"top_eV": 4.91, "neighbours_at_the_top_Å": "N 2.06, N 2.11, N 2.21, Si 2.42, N 2.56, Si 2.60, N 2.62", "next_site_eV": 2.0, "neighbours_there_Å": "N 2.18, N 2.23, N 2.23, N 2.25, N 2.52, N 2.60", "guest_moves_Å": 1.5, "film's_largest_move_Å": 2.4, "lesser_sites_passed": 3}, {"top_eV": 4.0, "neighbours_at_the_top_Å": "N 2.11, N 2.12, N 2.31, Si 2.35, N 2.38, N 2.48", "next_site_eV": 1.82, "neighbours_there_Å": "N 2.19, N 2.22, N 2.29, N 2.30, N 2.42, Si 2.52, N 2.60", "guest_moves_Å": 1.9, "film's_largest_move_Å": 2.4, "lesser_sites_passed": 1}], "film's_bonds_changed_at_the_end": {"broken": {"Si–N": 3, "Si–Si": 1}, "made": {"Si–N": 3}}, "lasting_change_in_the_film_eV": 0.56}}, "cell 4": {"search": "8 paths that a learned potential proposed, 298 pulls (116 of them drawing together atoms of the film that had lost a bond) and 19 bands met 187 sites and 38 converged saddles, in 12,841 force calls, of which the last 7,287 gained little or nothing.", "barrier_eV": {"r²SCAN": 6.08, "r²SCAN+rVV10": 6.11, "PBEsol": 5.69, "HSE06": 5.92, "DD-PBE0": 5.93}, "r²SCAN": {"lowest_site": {"film's_bonds_changed": {"broken": {"Si–N": 3}, "made": {"Si–N": 2}}, "neighbours_Å": "N 2.13, N 2.19, N 2.24, N 2.41, Si 2.54, Si 2.57", "guest's_Bader_charge_e": 1.57, "cell's_moment_μB": 1.0, "guest's_Hirshfeld_moment_μB": 0.82, "highest_filled_level": {"over_the_film's_valence_edge_eV": 1.03, "share_on_the_guest": 0.61}, "lowest_empty_level": {"over_the_film's_valence_edge_eV": 2.5, "share_on_the_guest": 0.56}, "film's_strain_energy_eV": 4.96, "atoms_within_3.6_Å_of_the_guest_xyz": "N -0.09 -0.98 1.89; N 1.50 1.53 0.46; N 0.68 -2.11 -0.31; N 0.03 1.69 -1.71; Si 0.90 0.27 -2.36; Si -2.30 1.11 0.30; Si 0.08 -2.55 1.29; N -1.53 1.79 1.76; Si 0.81 2.80 -0.60; N 2.64 0.36 -1.90; Si -0.05 -2.80 -1.81; Si 2.94 1.55 -0.73; Si 0.65 -0.47 3.33; Si 1.91 1.95 2.10; Si -1.59 2.15 -2.28; N -2.46 2.41 -0.81"}, "highest_top": {"distance_from_the_lowest_site_Å": 5.7, "film's_bonds_changed_since_then": {"broken": {"Si–N": 4}, "made": {"Si–N": 3}}, "neighbours_Å": "N 1.97, N 2.12, N 2.33, Si 2.36, N 2.44, N 2.88", "guest's_Bader_charge_e": 1.61, "cell's_moment_μB": 1.0, "guest's_Hirshfeld_moment_μB": 0.79, "lowest_empty_level": {"over_the_film's_valence_edge_eV": 1.26, "share_on_the_guest": 0.63}, "film's_strain_energy_eV": 9.01, "atoms_within_3.6_Å_of_the_guest_xyz": "N 0.15 -1.43 1.34; N -0.23 0.38 -2.08; N 1.48 1.71 -0.56; Si 0.80 1.12 1.92; N 1.54 -1.59 -1.01; Si 0.29 2.00 -1.73; Si 0.98 -2.51 0.38; Si 0.84 -0.92 -2.53; N -1.05 2.56 -0.78; N -0.04 2.53 1.80; N -2.21 -2.23 -0.12; N -0.68 0.51 3.05; Si -0.42 -1.22 2.95; N -2.11 -1.26 -2.57; Si -1.71 0.28 -3.13"}, "hops": [{"top_eV": 2.69, "neighbours_at_the_top_Å": "N 2.25, Si 2.44, N 2.44, N 2.51, Si 2.53, N 2.79, N 2.89", "next_site_eV": 1.83, "neighbours_there_Å": "N 2.23, N 2.36, N 2.41, Si 2.45, N 2.47, Si 2.52, N 2.56", "guest_moves_Å": 2.8, "film's_largest_move_Å": 0.9, "lesser_sites_passed": 1}, {"top_eV": 2.57, "neighbours_at_the_top_Å": "N 2.17, Si 2.44, N 2.45, N 2.45, N 2.47, N 2.50, Si 2.55", "next_site_eV": 1.56, "neighbours_there_Å": "N 2.16, Si 2.38, N 2.42, Si 2.48, N 2.48, N 2.49, N 2.49", "guest_moves_Å": 0.2, "film's_largest_move_Å": 1.1, "lesser_sites_passed": 1}, {"top_eV": 2.41, "top_is": "the highest point of a pull or a band, as no saddle converged", "neighbours_at_the_top_Å": "N 2.21, N 2.42, Si 2.42, N 2.44, N 2.48, N 2.51, Si 2.58", "next_site_eV": 2.02, "neighbours_there_Å": "N 2.10, N 2.39, N 2.41, N 2.45, N 2.49, Si 2.52", "guest_moves_Å": 0.2, "film's_largest_move_Å": 0.8}, {"top_eV": 6.08, "neighbours_at_the_top_Å": "N 1.97, N 2.12, N 2.33, Si 2.36, N 2.44, N 2.88", "next_site_eV": 2.79, "neighbours_there_Å": "N 2.25, N 2.28, N 2.38, N 2.42, N 2.55", "guest_moves_Å": 4.6, "film's_largest_move_Å": 0.4}, {"top_eV": 3.13, "neighbours_at_the_top_Å": "N 2.40, N 2.52, N 2.52, N 2.78, N 2.83, Si 3.08", "next_site_eV": 1.58, "neighbours_there_Å": "N 2.18, N 2.19, N 2.20, N 2.43, N 2.44", "guest_moves_Å": 2.3, "film's_largest_move_Å": 0.5, "lesser_sites_passed": 1}, {"top_eV": 1.97, "neighbours_at_the_top_Å": "N 2.11, N 2.13, N 2.23, N 2.57, N 2.60, N 2.75", "next_site_eV": 1.53, "neighbours_there_Å": "N 2.08, N 2.15, N 2.20, N 2.37, N 2.61", "guest_moves_Å": 1.3, "film's_largest_move_Å": 0.2, "lesser_sites_passed": 1}], "film's_bonds_changed_at_the_end": {"broken": {"Si–N": 2}, "made": {"Si–N": 3}}, "lasting_change_in_the_film_eV": 0.0}}}, "doubts": ["Some of these results are doubtful; see the notes after them."], "notes_on_the_results": {"doubts": ["At the lowest site in cell 1, the state in r²SCAN, r²SCAN+rVV10, PBEsol, HSE06 and DD-PBE0 has a moment of about 3 μB, but the structure was found with 1.", "At the lowest site in cell 1, the guest binds to or undoes a flaw of the cell's own (N with 2 bonds, N with 4 bonds, Si with 5 bonds), which may hold some of the charge, and may be rarer in a real film.", "At the lowest site in cell 2, the guest binds to or undoes a flaw of the cell's own (N with 2 bonds, N with 4 bonds), which may hold some of the charge, and may be rarer in a real film.", "In cell 2 the guest leaves the film damaged, so a lower way probably exists, which may be a collective one.", "In the single step over the highest top in cell 2, one of the film's atoms moves 2.0 Å, and the guest only 0.4 Å. That may be what frees the guest, or a lower chain may avoid it.", "At the highest top in cell 3, the state in r²SCAN, r²SCAN+rVV10, PBEsol, HSE06 and DD-PBE0 has a moment of about 1 μB, but the structure was found with 3.", "At the lowest site in cell 3, the guest binds to or undoes a flaw of the cell's own (N with 2 bonds, N with 4 bonds), which may hold some of the charge, and may be rarer in a real film.", "At the lowest site in cell 4, the guest binds to or undoes a flaw of the cell's own (N with 2 bonds, N with 4 bonds), which may hold some of the charge, and may be rarer in a real film."]}, "run_times": ["further relaxations at one charge, in r²SCAN at the searches' cutoff, in our DFT code, 4 runs (113 atoms): 96 to 143 s each on one H100.", "a stretch of the search for hops, in r²SCAN at the searches' cutoff, in our DFT code, 10 runs (113 atoms): 621 to 4,232 s each on one H100.", "searches for saddles and their ends with a learned potential, and not DFT, 8 runs (113 atoms): 491 to 851 s each on one shared H100.", "saddles from proposed paths, in r²SCAN at the searches' cutoff, in our DFT code, 4 runs (113 atoms): 308 to 537 s each on one H100.", "single points in r²SCAN, with the search for lower states, in our DFT code, 16 runs (112 to 113 atoms): 30 to 1,016 s each on 8 vCPUs (AMD EPYC 9755).", "single points in r²SCAN, then r²SCAN+rVV10, then PBEsol, with the search for lower states, in our DFT code, 9 runs (113 atoms): 141 to 263 s each on 8 vCPUs (AMD EPYC 9755).", "single points in HSE06, then DD-PBE0, with the search for lower states, in our DFT code, 9 runs (113 atoms): 21 to 51 s each on one H100.", "relaxations of the film with the guest taken out, in r²SCAN at the searches' cutoff, in our DFT code, 4 runs (112 atoms): 196 to 243 s each on 4 vCPUs (AMD EPYC 9755).", "bands that could complete a lower chain, in r²SCAN at the searches' cutoff, in our DFT code, 2 runs (113 atoms): 63 to 74 s each on one H100."]}